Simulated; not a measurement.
{"pair": "Tc–Sb", "atomic_numbers": [43, 51], "series": ["Short-range repulsion between Tc and another atom", "Short-range repulsion between Sb and another atom"], "about": "The energy of two neutral atoms as they're pushed together, over that of the separate atoms in the same method. It sets how an ion scatters and slows in plasma etching, sputtering and implantation. Each value is that of the lowest electronic state found with the nuclei at rest. A real collision can be too fast to stay in that state, and can eject electrons, and in a solid the neighbours change the last few eV.", "method": "All-electron calculations in PySCF, spin-unrestricted, with scalar relativity (spin-free X2C), Gaussian nuclei, density fitting and no spin–orbit coupling. The basis is Dyall's uncontracted all-electron triple-zeta one, to which we added even-tempered diffuse functions, and d and f functions in its gaps. It has no counterpoise correction. Of the functionals, r²SCAN is the main one, and only ωB97M-V has a term for dispersion.", "search": "At each distance r²SCAN searched the spins and the numbers of filled σ, π, δ and φ orbitals, in the like double-zeta basis, with real orbitals and the symmetry C2v. It moved one electron at a time, tried the neighbouring distances' configurations and orbitals, and tried opposite spins on the two atoms. The other methods ranked up to twelve of its configurations within 2 eV of its lowest, in that basis. Its own lowest few and each of theirs were then run in the triple-zeta basis, where each method gives its lowest. They all start from r²SCAN's orbitals, so they can miss a state that it puts higher or lacks, as where Hartree–Fock would part the two spins further, or slide into another of the same symmetry. No solution's stability was tested, so one may be a saddle point, and too high. For each free atom, up to eight within 2 eV were run in every method. A d-block atom was also run from every high-spin filling of its s and d orbitals, and of their hybrids. Under about 100 eV, Hartree–Fock then made a like search of its own for the pair, and gives the lower of its two results. MP2 and CCSD(T) weren't run on that search's states. Since r²SCAN doesn't keep Tc's d⁵s², every method, with MP2 and CCSD(T), was also run under about 15 eV from the free atoms' Hartree–Fock orbitals, with Tc in that state and any spins opposed, and gives its lowest result.", "correlated_methods": "CCSD(T) is unrestricted MP2 in the triple-zeta basis, plus the difference between CCSD(T) and MP2 in the double-zeta one, without its highest empty orbitals. For the pair it's the lowest over the configurations that are lowest in r²SCAN, ωB97M-V or MP2. A run with an amplitude over 0.6 has broken down, and isn't counted, for the pair or for an atom. CCSD(T) also needs the same Hartree–Fock determinant in both bases. So under 100 eV it isn't given where a jump in the difference between their MP2 correlation energies suggests otherwise, as at about 0.2% of points. MP2 and CCSD(T) correlate the outer 28 of the 94 electrons, and are given only at distances where a gap still lies between those and the rest. In MP2 tests of four heavy pairs that freeze shallow shells, that raised the repulsion by up to 4% at 20 to 110 eV, and by up to 16% at a few eV.", "formulas": "ZBL, Kr–C and Molière aren't calculations of this pair. They're the general screened Coulomb formulas that simulators of sputtering and implantation use, with the last two on Firsov's screening length, as in SDTrimSP's manual (Mutzke et al., report IPP 2019-02).", "numerical_checks": "A sample of 89 pairs was searched again, about twice as widely. Atoms with open d shells are the hardest to search, and there is one such atom in 39 of those pairs, and two in 14. Of the sample's 1845 distances, the second search was over 0.05 eV lower at 5 (at worst by 0.08 eV, for Mg–La at 2.2 Å, or 4% of its energy of 2.11 eV), and the first at 4 (at worst by 0.12 eV, for Br–Zr at 2 Å, or 7.1% of its energy of -1.67 eV). At 24 test geometries of 12 pairs, a much finer grid, exact integrals on the same density, and dropping fewer nearly dependent functions each moved r²SCAN's repulsion by at most 0.004 eV, and at most 0.7%.", "lab_check": "This sort of pair hasn't been checked against measurements, which we have only for pairs of noble gases. Pairs of noble gases missed our check against 26 curves of 14 pairs, which were fitted to the scattering of fast beams between 1954 and 1974, and mostly come from one review (Leonas, Sov. Phys. Usp. 15, 266 (1973)). At the middles of those curves, from 0.4 to 78 eV, r²SCAN's closest approach is off by a mean 5.4% (the mark was 5%, the signed mean is +3.7% and the worst 13%), CCSD(T)'s by 5.4% and the ZBL formula's by 9.7%. In its changes between pairs, of a mean 0.61 Å, r²SCAN is off by 21% (the mark was a third), with the right sign in 219 of the 222 over 0.1 Å.", "doubts": ["Some of these results are doubtful; see the notes after them."], "free_atoms_in_r²SCAN": {"Tc": {"spin": 5, "highest_filled_level_eV": -3.62}, "Sb": {"spin": 3, "highest_filled_level_eV": -5.83}}, "energies_eV": [{"distance_Å": 0.35, "r²SCAN": 8532.2, "LDA": 8506.5, "PBE0": 8526.2, "ωB97M-V": 8531.5, "Hartree–Fock": 8549.6, "ZBL": 8624.5, "Kr–C": 8060.5, "Molière": 9045.5}, {"distance_Å": 0.4, "r²SCAN": 5862.3, "LDA": 5840.6, "PBE0": 5857.9, "ωB97M-V": 5862.0, "Hartree–Fock": 5878.7, "ZBL": 5959.9, "Kr–C": 5539.5, "Molière": 6499.0}, {"distance_Å": 0.45, "r²SCAN": 4214.7, "LDA": 4196.3, "PBE0": 4211.5, "ωB97M-V": 4214.7, "Hartree–Fock": 4230.3, "ZBL": 4234.4, "Kr–C": 3908.1, "Molière": 4770.8}, {"distance_Å": 0.5, "r²SCAN": 3131.3, "LDA": 3117.1, "PBE0": 3129.2, "ωB97M-V": 3132.2, "Hartree–Fock": 3145.1, "ZBL": 3076.9, "Kr–C": 2817.7, "Molière": 3557.9}, {"distance_Å": 0.6, "r²SCAN": 1797.2, "LDA": 1785.0, "PBE0": 1795.3, "ωB97M-V": 1797.8, "Hartree–Fock": 1810.9, "ZBL": 1712.2, "Kr–C": 1543.0, "Molière": 2046.2}, {"distance_Å": 0.7, "r²SCAN": 1034.0, "LDA": 1024.1, "PBE0": 1032.2, "ωB97M-V": 1034.0, "Hartree–Fock": 1044.6, "ZBL": 1004.2, "Kr–C": 891.0, "Molière": 1213.9}, {"distance_Å": 0.8, "r²SCAN": 613.6, "LDA": 606.1, "PBE0": 612.3, "ωB97M-V": 613.6, "Hartree–Fock": 621.9, "ZBL": 612.5, "Kr–C": 534.7, "Molière": 735.8}, {"distance_Å": 0.9, "r²SCAN": 384.6, "LDA": 378.4, "PBE0": 383.6, "ωB97M-V": 384.5, "Hartree–Fock": 391.8, "ZBL": 385.3, "Kr–C": 330.1, "Molière": 453.2}, {"distance_Å": 1.0, "r²SCAN": 249.9, "LDA": 244.9, "PBE0": 249.3, "ωB97M-V": 250.2, "Hartree–Fock": 257.1, "ZBL": 248.6, "Kr–C": 208.1, "Molière": 282.7}, {"distance_Å": 1.1, "r²SCAN": 164.9, "LDA": 160.2, "PBE0": 164.4, "ωB97M-V": 165.1, "Hartree–Fock": 172.0, "MP2": 164.8, "CCSD(T)": 166.4, "ZBL": 164.1, "Kr–C": 133.2, "Molière": 178.1}, {"distance_Å": 1.2, "r²SCAN": 109.2, "LDA": 104.6, "PBE0": 108.8, "ωB97M-V": 109.3, "Hartree–Fock": 116.2, "MP2": 108.3, "CCSD(T)": 110.1, "ZBL": 110.5, "Kr–C": 86.36, "Molière": 113.2}, {"distance_Å": 1.3, "r²SCAN": 71.98, "LDA": 67.87, "PBE0": 71.77, "ωB97M-V": 72.23, "Hartree–Fock": 79.24, "MP2": 70.69, "CCSD(T)": 72.67, "ZBL": 75.76, "Kr–C": 56.5, "Molière": 72.4}, {"distance_Å": 1.4, "r²SCAN": 47.52, "LDA": 43.87, "PBE0": 47.37, "ωB97M-V": 47.68, "Hartree–Fock": 54.1, "MP2": 46.81, "CCSD(T)": 48.17, "ZBL": 52.81, "Kr–C": 37.24, "Molière": 46.59}, {"distance_Å": 1.5, "r²SCAN": 30.89, "LDA": 27.85, "PBE0": 30.85, "ωB97M-V": 31.18, "Hartree–Fock": 36.42, "MP2": 30.15, "CCSD(T)": 31.54, "ZBL": 37.37, "Kr–C": 24.7, "Molière": 30.14}, {"distance_Å": 1.6, "r²SCAN": 19.41, "LDA": 16.61, "PBE0": 19.33, "ωB97M-V": 19.59, "Hartree–Fock": 24.6, "MP2": 19.07, "CCSD(T)": 20.01, "ZBL": 26.81, "Kr–C": 16.47, "Molière": 19.58}, {"distance_Å": 1.8, "r²SCAN": 6.3, "LDA": 3.823, "PBE0": 6.304, "ωB97M-V": 6.511, "Hartree–Fock": 11.3, "MP2": 6.307, "CCSD(T)": 6.68, "ZBL": 14.3, "Kr–C": 7.411, "Molière": 8.362}, {"distance_Å": 2.0, "r²SCAN": 0.648, "LDA": -1.596, "PBE0": 0.678, "ωB97M-V": 0.886, "Hartree–Fock": 4.846, "MP2": 0.334, "CCSD(T)": 1.01, "ZBL": 7.933, "Kr–C": 3.379, "Molière": 3.615}, {"distance_Å": 2.2, "r²SCAN": -1.677, "LDA": -3.433, "PBE0": -1.492, "ωB97M-V": -1.204, "Hartree–Fock": 1.845, "MP2": -1.791, "CCSD(T)": -1.056, "ZBL": 4.535, "Kr–C": 1.557, "Molière": 1.579}, {"distance_Å": 2.4, "r²SCAN": -2.363, "LDA": -3.677, "PBE0": -2.169, "ωB97M-V": -1.837, "Hartree–Fock": 0.534, "MP2": -1.396, "CCSD(T)": -1.583, "ZBL": 2.653, "Kr–C": 0.723, "Molière": 0.695}], "closest_approach": {"about": "The turning point of a head-on collision with that energy in the centre-of-mass frame, by interpolating each method's energies.", "values": [{"energy_eV": 1, "distance_Å": {"r²SCAN": 1.98, "LDA": 1.88, "PBE0": 1.981, "ωB97M-V": 1.993, "Hartree–Fock": 2.305, "MP2": 1.964, "CCSD(T)": 2.001, "ZBL": 2.781, "Kr–C": 2.315, "Molière": 2.311}, "formulas'_errors_in_%_of_r²SCAN's_distance": {"ZBL": 40.4, "Kr–C": 16.9, "Molière": 16.7}, "of_the_methods_but_Hartree–Fock": {"spread_in_%_of_r²SCAN's_distance": 6.1, "against_ZBL": "all stop the atoms closer together"}}, {"energy_eV": 3, "distance_Å": {"r²SCAN": 1.895, "LDA": 1.821, "PBE0": 1.895, "ωB97M-V": 1.901, "Hartree–Fock": 2.104, "MP2": 1.887, "CCSD(T)": 1.906, "ZBL": 2.354, "Kr–C": 2.031, "Molière": 2.045}, "formulas'_errors_in_%_of_r²SCAN's_distance": {"ZBL": 24.2, "Kr–C": 7.2, "Molière": 7.9}, "of_the_methods_but_Hartree–Fock": {"spread_in_%_of_r²SCAN's_distance": 4.5, "against_ZBL": "all stop the atoms closer together"}}, {"energy_eV": 10, "distance_Å": {"r²SCAN": 1.725, "LDA": 1.683, "PBE0": 1.724, "ωB97M-V": 1.728, "Hartree–Fock": 1.83, "MP2": 1.725, "CCSD(T)": 1.732, "ZBL": 1.92, "Kr–C": 1.725, "Molière": 1.758}, "formulas'_errors_in_%_of_r²SCAN's_distance": {"ZBL": 11.3, "Kr–C": 0.0, "Molière": 1.9}, "of_the_methods_but_Hartree–Fock": {"spread_in_%_of_r²SCAN's_distance": 2.9, "against_ZBL": "all stop the atoms closer together"}}, {"energy_eV": 30, "distance_Å": {"r²SCAN": 1.507, "LDA": 1.484, "PBE0": 1.506, "ωB97M-V": 1.509, "Hartree–Fock": 1.549, "MP2": 1.501, "CCSD(T)": 1.511, "ZBL": 1.566, "Kr–C": 1.453, "Molière": 1.501}, "formulas'_errors_in_%_of_r²SCAN's_distance": {"ZBL": 3.9, "Kr–C": -3.6, "Molière": -0.4}, "of_the_methods_but_Hartree–Fock": {"spread_in_%_of_r²SCAN's_distance": 1.8, "against_ZBL": "all stop the atoms closer together"}}, {"energy_eV": 100, "distance_Å": {"r²SCAN": 1.221, "LDA": 1.21, "PBE0": 1.22, "ωB97M-V": 1.222, "Hartree–Fock": 1.239, "MP2": 1.219, "CCSD(T)": 1.223, "ZBL": 1.226, "Kr–C": 1.166, "Molière": 1.228}, "formulas'_errors_in_%_of_r²SCAN's_distance": {"ZBL": 0.4, "Kr–C": -4.5, "Molière": 0.5}, "of_the_methods_but_Hartree–Fock": {"spread_in_%_of_r²SCAN's_distance": 1.0, "against_ZBL": "all stop the atoms closer together"}}, {"energy_eV": 300, "distance_Å": {"r²SCAN": 0.957, "LDA": 0.953, "PBE0": 0.956, "ωB97M-V": 0.957, "Hartree–Fock": 0.963, "ZBL": 0.956, "Kr–C": 0.92, "Molière": 0.987}, "formulas'_errors_in_%_of_r²SCAN's_distance": {"ZBL": 0.0, "Kr–C": -3.8, "Molière": 3.2}, "of_the_methods_but_Hartree–Fock": {"spread_in_%_of_r²SCAN's_distance": 0.5, "against_ZBL": "they disagree on the sign"}}, {"energy_eV": 1000, "distance_Å": {"r²SCAN": 0.706, "LDA": 0.704, "PBE0": 0.706, "ωB97M-V": 0.706, "Hartree–Fock": 0.708, "ZBL": 0.701, "Kr–C": 0.678, "Molière": 0.738}, "formulas'_errors_in_%_of_r²SCAN's_distance": {"ZBL": -0.8, "Kr–C": -4.0, "Molière": 4.5}, "of_the_methods_but_Hartree–Fock": {"spread_in_%_of_r²SCAN's_distance": 0.3, "against_ZBL": "all stop the atoms farther apart"}}, {"energy_eV": 3000, "distance_Å": {"r²SCAN": 0.507, "LDA": 0.507, "PBE0": 0.507, "ωB97M-V": 0.507, "Hartree–Fock": 0.508, "ZBL": 0.504, "Kr–C": 0.4902, "Molière": 0.53}, "formulas'_errors_in_%_of_r²SCAN's_distance": {"ZBL": -0.6, "Kr–C": -3.4, "Molière": 4.5}, "of_the_methods_but_Hartree–Fock": {"spread_in_%_of_r²SCAN's_distance": 0.2, "against_ZBL": "all stop the atoms farther apart"}}]}, "momentum_transfer_cross_section": {"about": "The classical scattering integral of 1 − cos θ over the impact area, at that energy in the centre-of-mass frame, by our own quadrature. A calculated curve counts only where it's positive, so the pair's attraction is left out. The nuclear stopping is the energy that the moving atom loses to one at rest, integrated over the impact area, and so is that area times half its loss in a head-on collision. It's for the elements' mean masses, and leaves out electronic stopping.", "values": [{"energy_eV": 100, "area_Å²": {"r²SCAN": 5.4, "LDA": 5.3, "PBE0": 5.4, "ωB97M-V": 5.41, "MP2": 5.37, "CCSD(T)": 5.42, "ZBL": 5.46, "Kr–C": 4.88, "Molière": 5.34}, "formulas'_errors_in_%_of_r²SCAN's_area": {"ZBL": 1.1, "Kr–C": -9.7, "Molière": -1.2}, "nuclear_stopping": {"Tc on Sb": {"energy_in_the_laboratory_eV": 180, "eV_Å²": {"r²SCAN": 482.0, "ZBL": 487.0}}, "Sb on Tc": {"energy_in_the_laboratory_eV": 224, "eV_Å²": {"r²SCAN": 599.0, "ZBL": 605.0}}}}, {"energy_eV": 300, "area_Å²": {"r²SCAN": 3.43, "LDA": 3.4, "PBE0": 3.43, "ωB97M-V": 3.44, "ZBL": 3.39, "Kr–C": 3.13, "Molière": 3.55}, "formulas'_errors_in_%_of_r²SCAN's_area": {"ZBL": -1.2, "Kr–C": -8.9, "Molière": 3.3}, "nuclear_stopping": {"Tc on Sb": {"energy_in_the_laboratory_eV": 541, "eV_Å²": {"r²SCAN": 918.0, "ZBL": 907.0}}, "Sb on Tc": {"energy_in_the_laboratory_eV": 673, "eV_Å²": {"r²SCAN": 1140.0, "ZBL": 1130.0}}}}, {"energy_eV": 1000, "area_Å²": {"r²SCAN": 1.9, "LDA": 1.89, "PBE0": 1.9, "ωB97M-V": 1.9, "ZBL": 1.88, "Kr–C": 1.76, "Molière": 2.07}, "formulas'_errors_in_%_of_r²SCAN's_area": {"ZBL": -0.9, "Kr–C": -7.3, "Molière": 9.0}, "nuclear_stopping": {"Tc on Sb": {"energy_in_the_laboratory_eV": 1804, "eV_Å²": {"r²SCAN": 1690.0, "ZBL": 1680.0}}, "Sb on Tc": {"energy_in_the_laboratory_eV": 2244, "eV_Å²": {"r²SCAN": 2110.0, "ZBL": 2090.0}}}}, {"energy_eV": 3000, "area_Å²": {"r²SCAN": 1.04, "LDA": 1.03, "PBE0": 1.04, "ωB97M-V": 1.04, "ZBL": 1.01, "Kr–C": 0.956, "Molière": 1.13}, "formulas'_errors_in_%_of_r²SCAN's_area": {"ZBL": -2.4, "Kr–C": -8.0, "Molière": 9.0}, "nuclear_stopping": {"Tc on Sb": {"energy_in_the_laboratory_eV": 5412, "eV_Å²": {"r²SCAN": 2780.0, "ZBL": 2710.0}}, "Sb on Tc": {"energy_in_the_laboratory_eV": 6731, "eV_Å²": {"r²SCAN": 3450.0, "ZBL": 3370.0}}}}]}, "electronic_states": {"about": "In r²SCAN. The screening is the energy as a share of the bare nuclei's repulsion. The spin is the excess of electrons with one spin over those with the other, or 2S. Where S² is well over S(S + 1), the determinant mixes several spin states, and its spin needn't be the true ground state's. Other methods' spins are given where their lowest configuration's differs. A dipole is positive if the second atom's end is. The next configuration's energy is over the lowest's, and is given only where one that was run lies within 1 eV. It has to differ in its numbers of σ, π, δ or φ electrons, or of doubly filled orbitals.", "values": [{"distance_Å": 0.35, "screening": 0.0946, "electrons": "36 σ, 38 π, 16 δ, 4 φ", "spin": 2, "S²": 2.03, "highest_filled_level_eV": -5.43, "dipole_D": -1.24, "starts_tried": 17}, {"distance_Å": 0.4, "screening": 0.0743, "electrons": "36 σ, 38 π, 16 δ, 4 φ", "spin": 2, "S²": 2.05, "highest_filled_level_eV": -4.76, "dipole_D": -2.76, "starts_tried": 19}, {"distance_Å": 0.45, "screening": 0.0601, "electrons": "36 σ, 37 π, 17 δ, 4 φ", "spin": 2, "S²": 2.14, "highest_filled_level_eV": -4.08, "dipole_D": -2.74, "spin_in_other_methods": {"Hartree–Fock": 4}, "next_configuration_eV": 0.29, "starts_tried": 32}, {"distance_Å": 0.5, "screening": 0.0496, "electrons": "36 σ, 38 π, 18 δ, 2 φ", "spin": 6, "S²": 12.02, "highest_filled_level_eV": -5.39, "dipole_D": -3.85, "starts_tried": 24}, {"distance_Å": 0.6, "screening": 0.0341, "electrons": "37 σ, 40 π, 17 δ", "spin": 2, "S²": 2.01, "highest_filled_level_eV": -3.76, "dipole_D": -0.57, "next_configuration_eV": 0.24, "starts_tried": 21}, {"distance_Å": 0.7, "screening": 0.0229, "electrons": "38 σ, 40 π, 16 δ", "spin": 0, "S²": 0.0, "highest_filled_level_eV": -4.37, "dipole_D": 1.91, "starts_tried": 12}, {"distance_Å": 0.8, "screening": 0.0155, "electrons": "38 σ, 40 π, 16 δ", "spin": 0, "S²": 0.0, "highest_filled_level_eV": -4.56, "dipole_D": 1.78, "starts_tried": 8}, {"distance_Å": 0.9, "screening": 0.011, "electrons": "38 σ, 40 π, 16 δ", "spin": 0, "S²": 0.0, "highest_filled_level_eV": -4.6, "dipole_D": 1.85, "next_configuration_eV": 0.29, "starts_tried": 11}, {"distance_Å": 1.0, "screening": 0.00791, "electrons": "37 σ, 41 π, 16 δ", "spin": 2, "S²": 2.0, "highest_filled_level_eV": -4.28, "dipole_D": 0.49, "next_configuration_eV": 0.53, "starts_tried": 11}, {"distance_Å": 1.1, "screening": 0.00574, "electrons": "37 σ, 41 π, 16 δ", "spin": 2, "S²": 2.01, "highest_filled_level_eV": -4.24, "dipole_D": 0.55, "spin_in_other_methods": {"LDA": 0, "MP2": 0, "CCSD(T)": 0}, "next_configuration_eV": 0.46, "starts_tried": 12}, {"distance_Å": 1.2, "screening": 0.00415, "electrons": "37 σ, 41 π, 16 δ", "spin": 2, "S²": 2.01, "highest_filled_level_eV": -3.92, "dipole_D": 0.39, "spin_in_other_methods": {"LDA": 0, "PBE0": 0, "MP2": 0, "CCSD(T)": 0}, "next_configuration_eV": 0.01, "starts_tried": 37}, {"distance_Å": 1.3, "screening": 0.00296, "electrons": "38 σ, 40 π, 16 δ", "spin": 0, "S²": 0.0, "highest_filled_level_eV": -3.96, "dipole_D": 0.74, "spin_in_other_methods": {"Hartree–Fock": 2}, "next_configuration_eV": 0.45, "starts_tried": 31}, {"distance_Å": 1.4, "screening": 0.00211, "electrons": "38 σ, 40 π, 16 δ", "spin": 0, "S²": 0.23, "highest_filled_level_eV": -3.8, "dipole_D": 0.57, "spin_in_other_methods": {"Hartree–Fock": 4}, "next_configuration_eV": 0.2, "starts_tried": 34}, {"distance_Å": 1.5, "screening": 0.00147, "electrons": "39 σ, 40 π, 15 δ", "spin": 2, "S²": 2.02, "highest_filled_level_eV": -4.08, "dipole_D": 0.77, "spin_in_other_methods": {"Hartree–Fock": 6, "MP2": 0}, "next_configuration_eV": 0.39, "starts_tried": 32}, {"distance_Å": 1.6, "screening": 0.000984, "electrons": "39 σ, 40 π, 15 δ", "spin": 2, "S²": 2.02, "highest_filled_level_eV": -4.09, "dipole_D": -0.31, "spin_in_other_methods": {"Hartree–Fock": 6}, "next_configuration_eV": 0.66, "starts_tried": 40}, {"distance_Å": 1.8, "screening": 0.000359, "electrons": "39 σ, 40 π, 15 δ", "spin": 2, "S²": 2.05, "highest_filled_level_eV": -3.96, "dipole_D": -1.03, "spin_in_other_methods": {"Hartree–Fock": 4, "MP2": 0}, "next_configuration_eV": 0.16, "starts_tried": 39}, {"distance_Å": 2.0, "screening": 4.1e-05, "electrons": "40 σ, 40 π, 14 δ", "spin": 2, "S²": 2.19, "highest_filled_level_eV": -3.94, "dipole_D": -1.31, "spin_in_other_methods": {"Hartree–Fock": 4, "MP2": 0}, "next_configuration_eV": 0.02, "starts_tried": 34}, {"distance_Å": 2.2, "screening": -0.000117, "electrons": "39 σ, 41 π, 14 δ", "spin": 4, "S²": 6.24, "highest_filled_level_eV": -4.05, "dipole_D": -2.46, "spin_in_other_methods": {"LDA": 2, "ωB97M-V": 2, "MP2": 0, "CCSD(T)": 2}, "next_configuration_eV": 0.2, "starts_tried": 34}, {"distance_Å": 2.4, "screening": -0.00018, "electrons": "39 σ, 41 π, 14 δ", "spin": 4, "S²": 6.48, "highest_filled_level_eV": -4.14, "dipole_D": -2.86, "spin_in_other_methods": {"ωB97M-V": 2, "MP2": 2, "CCSD(T)": 2}, "next_configuration_eV": 0.29, "starts_tried": 35}]}, "convergence_with_the_basis": [{"distance_Å": 0.5, "r²SCAN_eV": {"double_zeta": 3157.0, "triple_zeta": 3131.3, "quadruple_zeta": 3116.3}, "triple_over_quadruple_in_%": 0.5}, {"distance_Å": 1.0, "r²SCAN_eV": {"double_zeta": 253.1, "triple_zeta": 249.9, "quadruple_zeta": 248.5}, "triple_over_quadruple_in_%": 0.5}, {"distance_Å": 1.5, "r²SCAN_eV": {"double_zeta": 31.37, "triple_zeta": 30.89, "quadruple_zeta": 30.75}, "triple_over_quadruple_in_%": 0.4}, {"distance_Å": 1.8, "r²SCAN_eV": {"double_zeta": 6.458, "triple_zeta": 6.3, "quadruple_zeta": 6.251}, "triple_over_quadruple_in_%": 0.8}], "against_VASP": {"about": "How close VASP's PAW files can come. These are other runs than those above: r²SCAN without spin and with Fermi smearing of 0.3 eV, for the pair and its atoms, so that both codes treat spin and occupations alike. The values are free energies. VASP had its PBE-made files, a cubic box of 11 Å and the stated cutoff. Its error is against PySCF with all electrons, and includes those of its frozen cores, its overlapping spheres, its cutoff and its box, and that of PySCF's basis. The box's reached 3.5% in tests with Cs, at 3 eV. VASP's error is given as a percentage only where the all-electron repulsion is over 3 eV. A null is a run that didn't converge or finish, as VASP's may not where its spheres overlap far.", "values": [{"distance_Å": 1.0, "all_electrons_eV": 246.4, "VASP_eV": {"Tc and Sb at 400 eV": 49.48, "Tc_pv and Sb at 400 eV": 102.7, "Tc_sv_GW and Sb_sv_GW at 900 eV": 277.5}, "error_in_%": {"Tc and Sb at 400 eV": -79.9, "Tc_pv and Sb at 400 eV": -58.3, "Tc_sv_GW and Sb_sv_GW at 900 eV": 12.6}}, {"distance_Å": 1.1, "all_electrons_eV": 161.3, "VASP_eV": {"Tc and Sb at 400 eV": 39.01, "Tc_pv and Sb at 400 eV": 78.76, "Tc_sv_GW and Sb_sv_GW at 900 eV": 171.4}, "error_in_%": {"Tc and Sb at 400 eV": -75.8, "Tc_pv and Sb at 400 eV": -51.2, "Tc_sv_GW and Sb_sv_GW at 900 eV": 6.2}}, {"distance_Å": 1.2, "all_electrons_eV": 105.5, "VASP_eV": {"Tc and Sb at 400 eV": 31.2, "Tc_pv and Sb at 400 eV": 60.38, "Tc_sv_GW and Sb_sv_GW at 900 eV": 108.4}, "error_in_%": {"Tc and Sb at 400 eV": -70.4, "Tc_pv and Sb at 400 eV": -42.8, "Tc_sv_GW and Sb_sv_GW at 900 eV": 2.8}}, {"distance_Å": 1.3, "all_electrons_eV": 68.44, "VASP_eV": {"Tc and Sb at 400 eV": 24.92, "Tc_pv and Sb at 400 eV": 45.36, "Tc_sv_GW and Sb_sv_GW at 900 eV": 69.52}, "error_in_%": {"Tc and Sb at 400 eV": -63.6, "Tc_pv and Sb at 400 eV": -33.7, "Tc_sv_GW and Sb_sv_GW at 900 eV": 1.6}}, {"distance_Å": 1.4, "all_electrons_eV": 43.91, "VASP_eV": {"Tc and Sb at 400 eV": 19.56, "Tc_pv and Sb at 400 eV": 32.97, "Tc_sv_GW and Sb_sv_GW at 900 eV": 44.38}, "error_in_%": {"Tc and Sb at 400 eV": -55.5, "Tc_pv and Sb at 400 eV": -24.9, "Tc_sv_GW and Sb_sv_GW at 900 eV": 1.1}}, {"distance_Å": 1.5, "all_electrons_eV": 27.39, "VASP_eV": {"Tc and Sb at 400 eV": 14.64, "Tc_pv and Sb at 400 eV": 22.8, "Tc_sv_GW and Sb_sv_GW at 900 eV": 27.53}, "error_in_%": {"Tc and Sb at 400 eV": -46.6, "Tc_pv and Sb at 400 eV": -16.8, "Tc_sv_GW and Sb_sv_GW at 900 eV": 0.5}}, {"distance_Å": 1.6, "all_electrons_eV": 16.03, "VASP_eV": {"Tc and Sb at 400 eV": 9.851, "Tc_pv and Sb at 400 eV": 14.44, "Tc_sv_GW and Sb_sv_GW at 900 eV": 16.03}, "error_in_%": {"Tc and Sb at 400 eV": -38.6, "Tc_pv and Sb at 400 eV": -9.9, "Tc_sv_GW and Sb_sv_GW at 900 eV": 0.0}}, {"distance_Å": 1.8, "all_electrons_eV": 3.098, "VASP_eV": {"Tc and Sb at 400 eV": 1.723, "Tc_pv and Sb at 400 eV": 2.906, "Tc_sv_GW and Sb_sv_GW at 900 eV": 3.058}, "error_in_%": {"Tc and Sb at 400 eV": -44.4, "Tc_pv and Sb at 400 eV": -6.2, "Tc_sv_GW and Sb_sv_GW at 900 eV": -1.3}}, {"distance_Å": 2.0, "all_electrons_eV": -2.408, "VASP_eV": {"Tc and Sb at 400 eV": -2.769, "Tc_pv and Sb at 400 eV": -2.53, "Tc_sv_GW and Sb_sv_GW at 900 eV": -2.432}}, {"distance_Å": 2.2, "all_electrons_eV": -4.349, "VASP_eV": {"Tc and Sb at 400 eV": -4.453, "Tc_pv and Sb at 400 eV": -4.418, "Tc_sv_GW and Sb_sv_GW at 900 eV": -4.357}}, {"distance_Å": 2.4, "all_electrons_eV": -4.648, "VASP_eV": {"Tc and Sb at 400 eV": -4.67, "Tc_pv and Sb at 400 eV": -4.671, "Tc_sv_GW and Sb_sv_GW at 900 eV": -4.644}}]}, "notes_on_the_results": {"doubts": ["r²SCAN's lowest free Tc atom has a hybrid of s and dz², where Hartree–Fock's and CCSD(T)'s is d⁵s². So their curves end in unlike atoms, and r²SCAN's last few eV are less sure, as are the formulas' errors against them.", "At 1.4, 1.5 Å a coupled-cluster amplitude is over 0.25, so one determinant describes the pair poorly, and MP2 and CCSD(T) are less sure there."]}, "run_times": ["a free atom's levels in PySCF, in r²SCAN and then Hartree–Fock, to choose its frozen core, 2 runs (1 atoms): 6 to 17 s each on 16 vCPUs (AMD EPYC).", "all-electron runs of a free atom in PySCF: a search of its configurations in r²SCAN, and then LDA, PBE0, ωB97M-V, Hartree–Fock, MP2 and CCSD(T), 2 runs (1 atoms): 136 to 137 s each on 16 vCPUs (AMD EPYC).", "all-electron runs of the pair at each distance in PySCF: a search of its configurations in r²SCAN, and then LDA, PBE0, ωB97M-V, Hartree–Fock, MP2 and CCSD(T) (2 atoms): 7,264 s on 32 vCPUs (AMD EPYC).", "a search of the pair's configurations, in all-electron Hartree–Fock in PySCF (2 atoms): 3,661 s on 16 vCPUs (Intel Xeon).", "all-electron runs of a free atom in PySCF, from each high-spin filling of its s and d orbitals: r²SCAN, LDA, PBE0, ωB97M-V, Hartree–Fock, MP2 and CCSD(T) (1 atoms): 411 s on 16 vCPUs (AMD EPYC).", "all-electron runs of the pair in PySCF, in each method, from its free atoms' Hartree–Fock orbitals (2 atoms): 1,374 s on 16 vCPUs (Intel Xeon).", "all-electron r²SCAN single points without spin in PySCF, of the pair and its atoms (2 atoms): 233 s on 16 vCPUs (AMD EPYC)."]}